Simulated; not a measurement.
{"formula": "K2Li3F5", "space_group": "Amm2", "property": "electric field gradients and quadrupole couplings", "method": {"name": "r²SCAN", "program": "dft", "known_error": "In our tests on 74 crystals, 83 quadrupole couplings of various elements lay typically 10% from the measured ones, and within 25% four times in five, though small ones can be far off."}, "notes": ["The gradients are for atoms at rest. Vzz is the tensor's principal value of largest size. A coupling is the size of eQVzz/h, for the isotope's tabulated quadrupole moment Q (Stone, IAEA, INDC(NDS)-0833, 2021). A site's number counts its element's sites in the structure's order.", "The remaining notes are on the crystal's structure and ground state.", "The gap of a halide in r²SCAN is typically 25 to 35% too narrow, by our tests."], "caution": "Some of these results are doubtful; see the notes after them.", "values": {"sites": {"K1": {"Vzz_1e21_V_per_m2": 1.67, "asymmetry": 0.26, "isotope": "39K", "quadrupole_coupling_size_MHz": 2.44, "highest_NQR_line_MHz": 1.23}, "K2": {"Vzz_1e21_V_per_m2": 0.75, "asymmetry": 0.86, "isotope": "39K", "quadrupole_coupling_size_MHz": 1.09, "highest_NQR_line_MHz": 0.607}, "Li1": {"Vzz_1e21_V_per_m2": 0.025, "asymmetry": 0.66, "Vzz_axis": "along c (towards a neighbouring F)", "isotope": "7Li", "quadrupole_coupling_size_MHz": 0.024, "highest_NQR_line_MHz": 0.013}, "Li2": {"Vzz_1e21_V_per_m2": 0.45, "asymmetry": 0.06, "Vzz_axis": "along a", "isotope": "7Li", "quadrupole_coupling_size_MHz": 0.436, "highest_NQR_line_MHz": 0.218}, "Li3": {"Vzz_1e21_V_per_m2": -0.08, "asymmetry": 0.76, "Vzz_axis": "along b (towards a neighbouring F)", "isotope": "7Li", "quadrupole_coupling_size_MHz": 0.077, "highest_NQR_line_MHz": 0.042}, "F1": {"Vzz_1e21_V_per_m2": -2.04, "asymmetry": 0.97}, "F2": {"Vzz_1e21_V_per_m2": -1.16, "asymmetry": 0.77}, "F3": {"Vzz_1e21_V_per_m2": -1.83, "asymmetry": 0.49}, "F4": {"Vzz_1e21_V_per_m2": -1.31, "asymmetry": 0.96}, "F5": {"Vzz_1e21_V_per_m2": 1.16, "asymmetry": 0.84}}}, "structure": {"cell": {"a": 3.517, "b": 3.928, "c": 18.874}, "sites": [["K", "2a", 0, 0, 0], ["K", "2b", 0.5, 0, 0.3598], ["Li", "2a", 0, 0, 0.1582], ["Li", "2a", 0, 0, 0.7566], ["Li", "2b", 0.5, 0, 0.604], ["F", "2a", 0, 0, 0.2542], ["F", "2a", 0, 0, 0.6523], ["F", "2a", 0, 0, 0.858], ["F", "2b", 0.5, 0, 0.112], ["F", "2b", 0.5, 0, 0.5008]], "relaxed_in": "r²SCAN", "starting_structure": "a calculated one from the Alexandria database"}, "ground_state": {"method": "r²SCAN", "program": "dft", "energy_above_hull_meV_per_atom": 58, "magnetic_order": "none"}, "notes_on_the_results": {"notes": ["Where the asymmetry is near 1, Vzz's sign and axis say little."]}, "run_times": {"this_property": ["r²SCAN single point with electric field gradients (10 atoms, 288 k-points): 20 s on 4 vCPUs (Intel Xeon)."]}}